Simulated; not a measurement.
{"formula": "Sr2AlTaO6", "space_group": "Fm-3m", "property": "dielectric response", "method": {"name": "r²SCAN perturbation theory, at 0 K", "program": "dft", "known_error": "In our tests against measurements, in r²SCAN, electronic permittivities under 5, in transition metals' compounds, were typically 10% off (4 crystals), and static ones from 20 to 40 were 16% off (20, mostly measured at room temperature)."}, "notes": ["The indices and the reflectance, at normal incidence, hold well below the gap and above the vibrations, and the polarisability is by Clausius and Mossotti's relation.", "Tensors have x along a and y in the plane of a and b, and a Born tensor is that of the atom at its site's listed position, with a row for each direction of the field.", "The listed frequencies are harmonic, at Γ and transverse, with each degenerate set given once. Stability away from Γ wasn't calculated.", "The values leave out spin–orbit coupling.", "The remaining notes are on the crystal's structure and ground state.", "In a wide-gap oxide of Ti, V, Nb, Ta, Mo or W, the gap in r²SCAN is typically 0 to 15% below the measured edge of absorption, by our tests.", "With spin–orbit coupling a gap in r²SCAN is usually too narrow, so it needn't be nearer the real one than the gap without."], "values": {"static_permittivity": 23.3, "electronic_permittivity": 4.02, "ionic_permittivity": 19.3, "refractive_index": 2.0, "principal_refractive_indices": [2.004, 2.004, 2.004], "birefringence": 0.0, "reflectance_below_the_gap": 0.112, "electronic_polarisability_Å3_per_formula_unit": 14.1, "static_permittivity_tensor": [[23.3, 0, 0], [0, 23.3, 0], [0, 0, 23.3]], "electronic_permittivity_tensor": [[4.02, 0, 0], [0, 4.02, 0], [0, 0, 4.02]], "born_charges_e": [{"site": "Sr", "mean": 2.55}, {"site": "Al", "mean": 3.93}, {"site": "Ta", "mean": 6.05}, {"site": "O", "mean": -2.52, "tensor": [[-3.74, 0, 0], [0, -1.9, 0], [0, 0, -1.9]]}], "infrared_active_frequencies_cm-1": [145, 278, 428, 645], "permittivity_that_each_adds": [7.55, 9.4, 1.58, 0.77], "other_optical_frequencies_cm-1": [47, 143, 288, 465, 586, 868], "highest_polar_longitudinal_frequency_cm-1": 778}, "measured": ["Measured: static permittivity 12."], "structure": {"cell": {"a": 7.787}, "sites": [["Sr", "8c", 0.25, 0.25, 0.25], ["Al", "4a", 0, 0, 0], ["Ta", "4b", 0.5, 0.5, 0.5], ["O", "24e", 0.2457, 0, 0]], "relaxed_in": "r²SCAN", "starting_structure": "a calculated one from the Materials Cloud three-dimensional crystals database, as copied in the data set Massive Atomic Diversity"}, "ground_state": {"method": "r²SCAN", "program": "dft", "energy_above_hull_meV_per_atom": 0, "magnetic_order": "none"}, "notes_on_the_results": {"notes": ["Of the 19.3 that the ions add to the mean permittivity, 9.40 comes from the vibration at 278 cm⁻¹ (kinetic energy 63% O and 36% Ta), 7.55 from that at 145 cm⁻¹ (63% Sr, 19% Ta and 17% O) and 1.58 from that at 428 cm⁻¹ (93% Al). The polar vibrations' mean frequency, weighted by what each adds and taken over inverse squares, is 198 cm⁻¹.", "The lowest optical vibration's kinetic energy is 100% O, and the highest one's 100% O.", "The structure's symmetry forbids piezoelectricity."]}, "run_times": {"this_property": ["r²SCAN DFPT Γ-point phonons, permittivity and Born charges with their ground state (10 atoms, 4×4×4 k-mesh, 4×4×4 k-mesh for the density and further k-points of its own for the field's response): 31 s on 4 vCPUs (AMD EPYC)."]}}